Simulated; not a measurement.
{"formula": "RbMnZrF7", "space_group": "Cmcm", "property": "dielectric response", "method": {"name": "r²SCAN+U (U = 1.7 eV on Mn) finite displacements for the vibrations and the Born charges, by forces and Berry phases, and HSE06 perturbation theory for the electronic permittivity, at 0 K, in its magnetic order and averaged over that order's domains", "program": "dft", "known_error": "In our tests of this method on magnetic insulators in which HSE06 gave a value, most of them with a U, the electronic permittivity was typically 5% from the measured one (12 crystals, whose mean errors reached 10%), and the static one typically 7% (15, many measured at room temperature, whose mean errors reached 21%)."}, "notes": ["Perturbation theory here doesn't take r²SCAN with spin, so the electronic permittivity is HSE06's, on the same structure.", "The indices and the reflectance, at normal incidence, hold well below the gap and above the vibrations, and the polarisability is by Clausius and Mossotti's relation. A single permittivity is a mean over directions, and the single index and the reflectance follow from the mean electronic permittivity. The principal indices are listed lowest first, and the birefringence is their spread.", "Tensors have x along a and y in the plane of a and b, and a Born tensor is that of the atom at its site's listed position, with a row for each direction of the field. An element's sites are numbered in the structure's order.", "The listed frequencies are harmonic, at Γ and transverse, with each degenerate set given once, and a negative one is imaginary. Stability away from Γ wasn't calculated.", "The remaining notes are on the crystal's structure and ground state.", "A measured crystal that otherwise matches it is reported with a distortion to a lower symmetry, which the calculated one lacks.", "In our tests on five chlorides and bromides, the gap in r²SCAN with a U was up to 1.5 eV too narrow. We have tested no fluoride, whose gap may be several eV too narrow.", "r²SCAN+U can choose the wrong magnetic order, or give one to a crystal that really has none."], "caution": "Some of these results are doubtful; see the notes after them.", "values": {"static_permittivity": 8.35, "electronic_permittivity": 2.2, "ionic_permittivity": 6.14, "refractive_index": 1.48, "principal_refractive_indices": [1.48, 1.482, 1.492], "birefringence": 0.011, "reflectance_below_the_gap": 0.038, "electronic_polarisability_Å3_per_formula_unit": 10.4, "static_permittivity_tensor": [[11.0, 0, 0], [0, 7.36, 0], [0, 0, 6.66]], "electronic_permittivity_tensor": [[2.22, 0, 0], [0, 2.2, 0], [0, 0, 2.19]], "born_charges_e": [{"site": "Rb", "mean": 1.26, "tensor": [[1.11, 0, 0], [0, 1.32, -0.01], [0, -0.02, 1.36]]}, {"site": "Mn", "mean": 2.52, "tensor": [[2.72, 0, 0], [0, 2.33, 0], [0, 0, 2.5]]}, {"site": "Zr", "mean": 4.58, "tensor": [[4.74, 0, 0], [0, 4.48, 0], [0, 0, 4.51]]}, {"site": "F1", "mean": -1.22, "tensor": [[-0.68, 0, 0], [0, -2.35, 0], [0, 0, -0.63]]}, {"site": "F2", "mean": -1.23, "tensor": [[-0.69, 0, 0], [0, -0.67, -0.03], [0, -0.05, -2.34]]}, {"site": "F3", "mean": -1.15, "tensor": [[-1.41, -0.36, 0], [-0.39, -1.29, 0], [0, 0, -0.76]]}, {"site": "F4", "mean": -1.18, "tensor": [[-1.84, -0.12, 0], [-0.06, -0.93, 0], [0, 0, -0.76]]}], "infrared_active_frequencies_cm-1": [32, 60, 69, 89, 94, 103, 108, 135, 145, 164, 202, 203, 210, 253, 269, 294, 313, 348, 372, 384, 412, 435, 453, 481, 536, 574], "permittivity_that_each_adds": [0.01, 1.43, 0.27, 0.86, 0.01, 0.04, 0.0, 0.65, 0.06, 0.12, 0.16, 0.59, 0.23, 0.15, 0.0, 0.25, 0.2, 0.0, 0.21, 0.01, 0.34, 0.19, 0.01, 0.35, 0.03, 0.0], "other_optical_frequencies_cm-1": [-10, 44, 60, 63, 77, 103, 107, 108, 124, 130, 132, 135, 154, 179, 196, 206, 210, 240, 262, 299, 314, 322, 347, 373, 383, 410, 438, 458, 473, 495, 583], "highest_polar_longitudinal_frequency_cm-1": 601}, "structure": {"cell": {"a": 6.669, "b": 10.957, "c": 8.31}, "sites": [["Rb", "4a", 0, 0, 0], ["Mn", "4c", 0, 0.3083, 0.25], ["Zr", "4c", 0, 0.6917, 0.25], ["F", "4c", 0, 0.505, 0.25], ["F", "8f", 0, 0.2983, 0.5061], ["F", "8g", 0.1829, 0.8487, 0.25], ["F", "8g", 0.1984, 0.1419, 0.25]], "relaxed_in": "r²SCAN+U (U = 1.7 eV on Mn)", "starting_structure": "a measured one from the Crystallography Open Database"}, "ground_state": {"method": "r²SCAN+U", "program": "dft", "energy_above_hull_meV_per_atom": 0, "magnetic_order": "antiferromagnetic", "kind_of_order_is_decided_in_this_method": false}, "notes_on_the_results": {"notes": ["Of the 6.14 that the ions add to the mean permittivity, 1.43 comes from the vibration at 60 cm⁻¹ (kinetic energy 72% Rb and 21% F), 0.86 from that at 89 cm⁻¹ (69% Rb and 26% F) and 0.65 from that at 135 cm⁻¹ (72% F and 21% Mn).", "The lowest optical vibration's kinetic energy is 99% F, and the highest one's 100% F.", "The lowest frequency is too near zero to tell whether the crystal would distort, since for such a vibration a real one under 29 cm⁻¹ can't be told from an imaginary one.", "By site, the lowest vibration's kinetic energy is 62% F1 and 32% F2.", "The structure's symmetry forbids piezoelectricity.", "For comparison, the crystal was relaxed again and calculated wholly in PBEsol, with a U of 3.9 eV on Mn. Its volume there is 0.1% larger. Its gap on the k-mesh is then 5.07 eV. That gives a mean electronic permittivity of 2.39 and a static one of 9.27, with the lowest vibration at 18 cm⁻¹. That relaxation, and any run in PBEsol with phonons or Berry phases, count in this record's times, but not in its values.", "The remaining notes are on the crystal's structure and ground state.", "The crystal's relaxation began in space group P2_1/m with 20 atoms in the primitive cell, and ended within 0.03 Å of the higher symmetry of space group Cmcm.", "The magnetic order is undecided, since the lowest states are too close to rank with confidence.", "The gap depends on the order: in r²SCAN+U and on the same k-points, another state, with a net moment of 5.0 μB per formula unit, has a gap that is 0.28 eV narrower."]}, "run_times": {"this_property": ["r²SCAN+U finite-difference Γ-point phonons with their ground state (40 atoms, 24 k-points, spin-polarised): 23 min on 16 vCPUs (AMD EPYC).", "r²SCAN+U single point with Berry-phase polarisation, 61 runs (40 atoms, 36 k-points, spin-polarised): 29 to 74 s each on 16 vCPUs (AMD EPYC), summing to 55 min.", "HSE06 single point (40 atoms, 6 k-points, spin-polarised): 29 s on 16 vCPUs (AMD EPYC).", "HSE06 DFPT permittivity and Born charges with their ground state (40 atoms, 6 k-points, further k-points of its own for the field's response, spin-polarised): 5.8 min on 32 vCPUs (AMD EPYC).", "PBEsol+U single point, 2 runs (40 atoms, spin-polarised): 13 s (24 k-points) and 29 s (72 k-points) on 16 vCPUs (AMD EPYC).", "PBEsol+U relaxation (40 atoms, 24 k-points, spin-polarised, 4 steps): 21 s on 16 vCPUs (AMD EPYC).", "PBEsol+U single point with band energies, 2 runs (40 atoms, 72 k-points, spin-polarised): 67 s (bands at 67 k-points) and 83 s (bands at 96 k-points) on 16 vCPUs (AMD EPYC).", "PBEsol+U DFPT Γ-point phonons, permittivity and Born charges with their ground state (40 atoms, 24 k-points, further k-points of its own for the field's response, spin-polarised): 4.9 min on 16 vCPUs (AMD EPYC).", "Together these used 26 vCPU-hours."]}}